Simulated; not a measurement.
{"formula": "CrB2O4", "space_group": "C2/c", "property": "Bader charges", "method": {"name": "r²SCAN+U (U = 1 eV on Cr), with Bader's analysis of the density", "program": "our DFT code", "known_error": "In our tests on over 100 crystals, our DFT code's and VASP's mean charges of an element differed by 0.01 e in the median, and by about 0.3 e at most, in perchlorates, where our DFT code's match a calculation with all the electrons."}, "notes": ["Sites are numbered by element in the order of the structure's list, and are given only where an element's atoms differ by 0.05 e or more.", "A Bader charge is not an oxidation state: in a salt it's usually smaller, and in an alloy it also counts how the atoms share the space.", "Our own script averages the atoms' charges, and gives any maximum of the density on a bond between two like atoms of a non-metal or metalloid to those atoms.", "The remaining notes are on the crystal's structure and ground state.", "In our tests on oxides, the gap in r²SCAN with a U missed measured ones by 0.5 eV on average, and was about as often too wide as too narrow.", "r²SCAN+U can choose the wrong magnetic order, or give one to a crystal that really has none."], "caution": "The crystal's structure or ground state is in some doubt; see the notes after the results.", "values": {"mean_charges_e": {"Cr": 1.53, "B": 2.43, "O": -1.6}, "charges_of_unlike_sites_e": {"O1": -1.57, "O2": -1.63}, "mean_basin_volumes_Å3": {"Cr": 10.1, "B": 1.2, "O": 11.5}}, "structure": {"cell": {"a": 9.402, "b": 5.83, "c": 4.415, "beta": 105.65}, "sites": [["Cr", "4e", 0, 0.1679, 0.25], ["B", "8f", 0.1914, 0.3931, 0.8858], ["O", "8f", 0.1447, 0.1614, 0.9822], ["O", "8f", 0.1461, 0.4194, 0.5503]], "relaxed_in": "r²SCAN+U (U = 1 eV on Cr)", "starting_structure": "a calculated one from the Open Quantum Materials Database"}, "ground_state": {"method": "r²SCAN+U", "program": "our DFT code", "energy_above_hull_meV_per_atom": 70, "magnetic_order": "antiferromagnetic"}, "notes_on_the_results": {"notes": ["The remaining notes are on the crystal's structure and ground state.", "The lowest calculated mixture of competing phases rests on the fitted energy of Cr, with which that metal's compounds are usually off by 0.1 eV for each of its atoms, and seldom by over 0.3. Alloys and other metal-rich compounds of Cr are left out in r²SCAN+U, and one of them might lower the mixture."]}, "run_times": {"this_property": ["Our DFT code, r²SCAN+U single point with Bader charges (14 atoms, 324 k-points, spin-polarised): 38 s on 16 vCPUs (AMD EPYC)."]}}